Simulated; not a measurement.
{"formula": "PbAs2O6", "space_group": "P-31m", "property": "point defect", "of": {"defect": "Mn on As's site"}, "method": {"name": "r²SCAN supercell at one k-point, searched from several starting structures in PBEsol, relaxed in VASP, given its energies by single points in our DFT code, corrected for its size, and set against HSE06's band edges", "program": "VASP 6.6.1 for the supercells' structures, with our DFT code for their energies, our DFT code for the band edges and the permittivity, and pydefect 0.10.1 for the correction", "known_error": "Twenty-nine levels of Ti to Cu, nearly all in tetrahedral semiconductors, were 0.2 eV from measured ones on average, but both in gaps of over 3.5 eV were 0.8 too high; formation energies were 0.5 eV off for Schottky and Frenkel pairs, nearly all in halides, and a like calculation of neutral oxygen vacancies was 0.8 eV off. All those tests but the oxygen vacancies' had VASP's energies for the supercells, and not our DFT code's. The cells weren't relaxed again in our DFT code, which would usually change the energies only slightly. A capture's relaxation and emission peak are more sensitive to that."}, "notes": ["Charges from +2 to −2 were calculated, in a supercell of 72 atoms whose images lie 9.8 Å apart. There, at one mean-value k-point, away from Γ, VASP relaxed 25 defect structures with PBEsol, and then, with r²SCAN, the best at each charge that the defect held. A relaxation stops, often at its first step in the second functional, once it is predicted to gain under 4 meV more in the first or 8 meV in the second, and that gain is counted. One that runs out of steps may have up to 50 meV left. The size correction (after Kumagai and Oba) uses a static permittivity of 15 to 26 by axis.", "Only the nearest neighbours are listed, so longer bonds may be left out. In such a compound of Pb, HSE06's gap may be too wide as well as too narrow, and the levels' depths err with it. The edges' error also passes into the formation energies of charged states, and of those with a shallow or localised carrier.", "The remaining notes are on the crystal's structure and ground state.", "The gap in r²SCAN is typically 20 to 30% too narrow, by our tests.", "With spin–orbit coupling a gap in r²SCAN is usually too narrow, so it needn't be nearer the real one than the gap without."], "caution": "Some of these results are doubtful; see the notes after them.", "values": {"host_band_gap_eV": 3.86, "stable_charges": [0, -1, -2], "further_charges_may_be_stable": true, "transition_levels": [{"charges": "0/-1", "above_valence_band_eV": 0.39, "below_conduction_band_eV": 3.47}, {"charges": "-1/-2", "above_valence_band_eV": 3.04, "below_conduction_band_eV": 0.81}], "formation_energy_with_fermi_level_at_valence_band_top_eV": {"+2": 1.99, "0": 1.3, "-1": 1.7, "-2": 4.74}, "formation_energy_with_fermi_level_in_mid_gap_eV": -0.23, "growth_for_these_energies": {"favours_the_defect": "most", "chemical_potentials_from_elements_at_0_K_eV": {"Mn": -3.83, "As": -1.93}, "in_equilibrium_with": ["O₂ gas at 1000 K and 1 bar", "solid Pb₃(AsO₄)₂ from the Materials Project", "solid MnO₂ from the Materials Project"]}, "unpaired_electrons": {"0": 2, "-1": 3, "-2": 4}, "capture_of_a_carrier": {"charge_before": -2, "captures": "hole", "zero_phonon_line_eV": 3.05, "relaxation_energy_eV": 1.3, "mean_phonon_energy_meV": 57, "huang_rhys_factor": 22.9, "classical_barrier_to_nonradiative_capture_eV": 0.58, "emission_peak_if_radiative_eV": 1.74, "emission_width_at_300_K_eV": 0.72}}, "structure": {"cell": {"a": 4.889, "c": 5.528}, "sites": [["Pb", "1a", 0, 0, 0], ["As", "2d", "1/3", "2/3", 0.5], ["O", "6k", 0.3841, 0, 0.3127]], "relaxed_in": "r²SCAN", "starting_structure": "a calculated one from the Materials Project"}, "ground_state": {"method": "r²SCAN", "program": "our DFT code", "energy_above_hull_meV_per_atom": 0, "magnetic_order": "none"}, "notes_on_the_results": {"notes": ["Aligned by the mean electrostatic potential, HSE06's valence-band top lies 0.49 eV below r²SCAN's, and its conduction-band bottom 0.39 eV above r²SCAN's, whose gap is 2.99 eV with the supercell's settings. These values leave out spin–orbit coupling, which narrows the ground state's gap by 0.17 eV. Unless it is said below, a deep level stays put while those edges move, so its depth changes by that edge's shift.", "The formation energies and levels are from single points in our DFT code with r²SCAN, at the same k-point, on the structures that VASP relaxed: the perfect cell's and the defect's at charges of +2, +1, 0, −1 and −2. The elements' energies are our DFT code's too, as the chemical potentials are. The structures, the spins, the orbitals that decide which states count and the relaxation that follows a capture are VASP's. So are r²SCAN's own gap and band edges above.", "No positive state was found to be stable in the gap (though the crossing (+1/0) lies only 0.38 eV inside the valence band).", "At a charge of 0, with two unpaired electrons and 82% of the atoms' spin on one Mn, it has 6 O at 1.83 to 1.90 Å, where As had 6 O at 1.84 Å. At a charge of −1, with three unpaired electrons and 95% of the atoms' spin on one Mn, it has 6 O at 1.89 Å, where As had 6 O at 1.84 Å. At a charge of −2, with four unpaired electrons and 95% of the atoms' spin on one Mn, it has 6 O at 1.90 to 2.11 Å, where As had 6 O at 1.84 Å.", "At a charge of −2 the defect can capture a hole from the valence-band top, which frees 3.05 eV. The atoms then move, by 3.5 amu^½ Å in mass-weighted distance, and give 1.30 eV to phonons, so the emission peaks at 1.74 eV. Of that relaxation, 0.33 eV is the correction for the cell's size, mostly for the ions' polarisation beyond it. The motion and its forces are only those within the cell. By the forces that set off that motion, the phonons' mean energy is 57 meV, and so the Huang–Rhys factor is 23. That makes the band 0.64 eV wide at half its height in the cold, and 0.72 eV at 300 K. The two states' parabolas cross 0.58 eV up, which is the classical barrier to capture without light. Any error in HSE06's gap passes into these energies. Stiff modes rule the phonons' mean energy, so the Huang–Rhys factor is a lower bound. This isn't the light of a transition within Mn's own d or f shells, which wasn't calculated. In our tests in GaN, this method's emission peaks were 0.15 to 0.9 eV too low.", "Where Mn has a partly filled d or f shell, its levels are less sure, since r²SCAN misplaces such a shell. At a charge of +2 a state with two unpaired electrons lay lowest in PBEsol, but had some of its charge in a band. So the one that was kept, with no unpaired electrons, may be an excited state, and that charge more stable than it seems. At a charge of +1 the defect misses being stable only because an empty level with a wide orbital is taken to move with the valence-band top. If that level is really the defect's own, the defect may turn positive in the gap after all.", "These numbers aren't settled, and are only for information. With the Fermi level at the valence-band top, the formation energy came out at 1.68 eV at a charge of +1.", "O₂ is taken as no richer than at 1000 K and 1 bar, and all else is at 0 K. With the Fermi level less than 2.17 eV below the conduction-band bottom its energy is below zero, so it would form until it had pushed the Fermi level back."]}, "run_times": {"this_property": ["Our DFT code, r²SCAN single point (9 atoms, 81 k-points): 6 s on 4 vCPUs (Intel Xeon).", "Our DFT code, HSE06 single point with band energies (9 atoms, 4×4×4 k-mesh, bands at 1 k-point): 9 s on 16 vCPUs (Intel Xeon).", "Our DFT code, r²SCAN single point with band energies (9 atoms, 6×6×6 k-mesh, bands at 4 k-points): 6 s on 4 vCPUs (Intel Xeon).", "Our DFT code, r²SCAN DFPT Γ-point phonons, permittivity and Born charges with their ground state (9 atoms, 81 k-points, further k-points of its own for the field's response): 8 s on 16 vCPUs (AMD EPYC).", "pydefect, finite-size charge corrections, 27 runs: 2 to 4 s each on 4 vCPUs, summing to 81 s.", "Our DFT code, r²SCAN single point, 6 runs (72 atoms, 1 k-point): from 17 s to 2.1 min (spin-polarised, charged cell) on 4 vCPUs (Intel Xeon), summing to 5.5 min.", "Its runs, timed or not, include those on the perfect crystal, and any on an element, but not those behind its hull of competing phases."]}}